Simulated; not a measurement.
{"formula": "NiZn", "space_group": "Pm-3m", "property": "Bader charges", "method": {"name": "r²SCAN, with Bader's analysis of the density", "program": "our DFT code", "known_error": "In our tests on over 100 crystals, our DFT code's and VASP's mean charges of an element differed by 0.01 e in the median, and by about 0.3 e at most, in perchlorates, where our DFT code's match a calculation with all the electrons."}, "notes": ["A Bader charge is not an oxidation state: in a salt it's usually smaller, and in an alloy it also counts how the atoms share the space.", "Our own script averages the atoms' charges, and gives any maximum of the density on a bond between two like atoms of a non-metal or metalloid to those atoms.", "Electrons between the atoms, as in an electride, count as an atom's unless the density has a maximum there.", "The remaining notes are on the crystal's structure and ground state.", "A real form can lie above another if it is made at high pressure or temperature. DFT can also misrank two forms, as r²SCAN puts rutile above anatase, and hcp Co above bcc."], "caution": "The crystal's structure or ground state is in some doubt; see the notes after the results.", "structure": {"cell": {"a": 2.85}, "sites": [["Ni", "1a", 0, 0, 0], ["Zn", "1b", 0.5, 0.5, 0.5]], "relaxed_in": "r²SCAN", "starting_structure": "a calculated one from the Materials Project"}, "values": {"mean_charges_e": {"Ni": -0.23, "Zn": 0.23}, "mean_basin_volumes_Å3": {"Ni": 12.0, "Zn": 11.1}}, "ground_state": {"method": "r²SCAN", "program": "our DFT code", "energy_above_hull_meV_per_atom": 11, "magnetic_order": "ferromagnetic", "kind_of_order_is_decided_in_this_method": false}, "notes_on_the_results": {"notes": ["The remaining notes are on the crystal's structure and ground state.", "The crystal lies 11 meV per atom above another structure of this formula, a measured one (COD 1538139) in space group P4/mmm.", "The magnetic order is undecided, since the lowest states are too close to rank with confidence. DFT often gives a metal weak moments that the real one lacks, so this one's may not be real."]}, "run_times": {"this_property": ["Our DFT code, r²SCAN single point with Bader charges (2 atoms, 9,826 k-points, spin-polarised): 20 s on 4 vCPUs (AMD EPYC)."]}}